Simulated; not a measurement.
{"formula": "Sc4C2SeS", "space_group": "P-6m2", "property": "relaxed structure and formation energy", "method": {"name": "r²SCAN", "program": "dft", "known_error": "On compounds other than oxides and halides in our tests, it missed measured formation enthalpies by 0.06 eV per atom and volumes by 1.6% on average. Its competing phases and elements may have used any of our builds. Put on one zero, their energies agreed within 0.13 meV per atom in nine of ten, but about one magnetic run in fifty ended in another state."}, "notes": ["A learned potential took the relaxation's first steps, and DFT finished it. No distortion of lower symmetry was looked for, except any that an order of spins or orbitals brings, so the crystal may be unstable against one.", "The hull is built from a list of measured and predicted phases of these elements, in the same method. Most of those were relaxed by a learned potential and then loosely by DFT, which in a few left the potential's cell as it was.", "In our tests the cohesive energies of 22 transition metals missed by 0.4 eV per atom on average, and a compound carries its elements' errors in proportion.", "A label such as Sc1 counts that element's sites, in the structure's order.", "The formation energy is relative to hcp Sc (ferromagnetic in r²SCAN, unlike the real metal; the moments lower that metal by about 40 meV per Sc atom), graphite, trigonal Se and orthorhombic S₈.", "Our list of phases has no other structure of this formula, so none was compared."], "caution": "Some of these results are doubtful; see the notes after them.", "values": {"formation_energy_eV_per_atom": -1.463, "energy_above_hull_meV_per_atom": 5, "cohesive_energy_eV_per_atom": 6.07, "band_gap_eV": 0.0, "states_at_fermi_level_per_eV_per_atom": 0.04, "unenhanced_sommerfeld_coefficient_mJ_per_K2_per_mol_of_atoms": 0.1, "density_g_per_cm3": 4.12, "volume_Å3_per_atom": 15.86, "magnetic_order": "none", "dimensions_of_bonding": 3, "is_polar": false, "nearest_neighbours_Å": {"Sc–C": 2.34, "Sc–S": 2.67, "Sc–Se": 2.75}, "neighbours": {"Sc1": "3 C at 2.35 Å, 3 S at 2.67 Å and 10 Sc (3 at 3.15, 6 at 3.48 and 1 at 3.51 Å) [ScC₃S₃ octahedron, angles 81 to 96°]", "Sc2": "3 C at 2.34 Å, 3 Se at 2.75 Å and 9 Sc (3 at 3.15 and 6 at 3.48 Å) [ScC₃Se₃ octahedron, angles 79 to 96°]", "C": "6 Sc (3 at 2.34 and 3 at 2.35 Å)", "Se": "6 Sc at 2.75 Å", "S": "6 Sc at 2.67 Å"}, "lowest_mixture_of_other_formulas": [{"formula": "Sc2CS", "space_group": "R-3m", "share_of_atoms": 0.5, "formation_energy_eV_per_atom": -1.551, "structure_is_from": "Alexandria"}, {"formula": "Sc2CSe", "space_group": "P6_3/mmc", "share_of_atoms": 0.5, "formation_energy_eV_per_atom": -1.387, "structure_is_from": "OQMD"}], "energy_above_that_mixture_meV_per_atom": 5}, "structure": {"cell": {"a": 3.478, "c": 12.111}, "sites": [["Sc", "2g", 0, 0, 0.3552], ["Sc", "2h", "1/3", "2/3", 0.1547], ["C", "2i", "2/3", "1/3", 0.2546], ["Se", "1a", 0, 0, 0], ["S", "1d", "1/3", "2/3", 0.5]], "relaxed_in": "r²SCAN", "before_relaxation": {"source": "a calculated one from the Open Quantum Materials Database", "space_group": "P-6m2", "cell": {"a": 3.473, "c": 12.155}, "sites": [["Sc", "2g", 0, 0, 0.3562], ["Sc", "2h", "1/3", "2/3", 0.1559], ["C", "2i", "2/3", "1/3", 0.2556], ["Se", "1a", 0, 0, 0], ["S", "1d", "1/3", "2/3", 0.5]]}}, "notes_on_the_results": {"notes": ["The states at the Fermi level are averaged over about 0.1 eV. Its bands overlap so little that this average may be what gives it most of them, so they and the Sommerfeld coefficient are only rough.", "Through its 3 C and 3 S, Sc1 shares a face with 1 Sc, edges with 9 Sc, and corners with 9 Sc (Sc–C/S–Sc 136 to 180°). Through its 3 C and 3 Se, Sc2 shares a face with 1 Sc, edges with 9 Sc, and corners with 9 Sc (Sc–C/Se–Sc 137 to 180°).", "No lower state came from starting with parallel spins.", "It has no gap, as the valence and conduction bands overlap, by at least 0.20 eV.", "Its bands, in r²SCAN, touch or overlap only slightly, and that functional can close a real gap."]}, "run_times": {"relaxation_and_ground_state": ["The learned potential PET-MAD, first guess at the structure, which DFT may not use (8 atoms): 12 s on 4 vCPUs (AMD EPYC).", "r²SCAN single point, 5 runs (8 atoms): from 6 s (300 k-points, light settings) to 13 s (300 k-points, spin-polarised, light settings) on 4 vCPUs (AMD EPYC), summing to 53 s.", "r²SCAN relaxation (8 atoms, 363 k-points, 5 steps): 17 s on 4 vCPUs (AMD EPYC).", "r²SCAN single point with band energies, 2 runs (8 atoms, 484 k-points): 14 s (bands at 18 k-points) and 25 s (bands at 180 k-points) on 4 vCPUs (AMD EPYC).", "r²SCAN single point with band energies (8 atoms, 484 k-points, bands at 449 k-points): 12 s on 16 vCPUs (AMD EPYC).", "Together these used 11 vCPU-minutes."]}}